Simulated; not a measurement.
{"formula": "NbSe2Cl2", "space_group": "P-1", "property": "effective masses", "method": {"name": "r²SCAN+rVV10 without spin–orbit coupling or phonons, as the bare bands' conductivity masses, averaged over each edge's carriers at 300 K", "program": "The DFT code and BoltzTraP2 26.3.1", "known_error": "In our tests against HSE06 with spin–orbit coupling, r²SCAN's mean masses were 8% off for the electrons of 12 semiconductors and 13% off for the holes of nine, which were mostly too light."}, "notes": ["A carrier's mass is the harmonic mean over directions.", "The distance to the next band is the least at one k-point, among the states within 0.1 eV of the edge.", "Coordinates of k are in the reciprocal axes of the conventional cell.", "The remaining notes are on the crystal's structure and ground state.", "The gap in r²SCAN+rVV10 is typically 20 to 30% too narrow, by our tests."], "caution": "Some of these results are doubtful; see the notes after them.", "structure": {"cell": {"a": 6.346, "b": 6.54, "c": 7.294, "alpha": 66.94, "beta": 68.6, "gamma": 60.99}, "sites": [["Nb", "2i", 0.128, 0.2427, -0.0001], ["Se", "2i", 0.0837, 0.6048, 0.6672], ["Se", "2i", 0.2684, 0.4539, 0.1455], ["Cl", "2i", 0.1594, 0.9871, 0.7836], ["Cl", "2i", 0.4229, 0.8534, 0.2175]], "relaxed_in": "r²SCAN+rVV10", "starting_structure": "a measured one from the Crystallography Open Database"}, "values": {"electron_mass_mₑ": 1.5, "electron_masses_by_direction_mₑ": {"at 22° from a": 0.6, "at 6° from c": 5.8, "at 6° from the normal to the ac plane": 7.3}, "electron_mass_within_layers_mₑ": 1.2, "electron_density_of_states_mass_mₑ": 3.9, "effective_density_of_conduction_states_at_300_K_per_cm3": 2e+20, "conduction_bottom_at": "near k = (0.07, 0.54, 0.24)", "distance_to_the_next_conduction_band_eV": 0.63, "hole_mass_mₑ": 2.6, "hole_masses_by_direction_mₑ": {"at 5° from c": 1.1, "at 25° from the normal to the ac plane": 5.1, "at 2° from the normal to the bc plane": 10}, "hole_mass_within_layers_mₑ": 4.3, "hole_density_of_states_mass_mₑ": 4.7, "effective_density_of_valence_states_at_300_K_per_cm3": 2.5e+20, "valence_top_at": "near k = (0.05, 0.42, 0.5)", "distance_to_the_next_valence_band_eV": 0.8}, "ground_state": {"method": "r²SCAN+rVV10", "program": "dft", "energy_above_hull_meV_per_atom": 0, "magnetic_order": "none"}, "notes_on_the_results": {"notes": ["HSE06 puts the valence top at zone-boundary point k = (0, 0.5, 0.5), so the holes' masses may differ from these."]}, "run_times": {"this_property": ["r²SCAN+rVV10 single point with band energies, 5 runs (10 atoms, 48 k-points): from 9 s (bands at 141 k-points) to 15 s (bands at 320 k-points) on 16 vCPUs (AMD EPYC), summing to 61 s.", "r²SCAN+rVV10 single point with band energies (10 atoms, 48 k-points, bands at 2 k-points): 12 s on 4 vCPUs (AMD EPYC).", "BoltzTraP2, band interpolation and Boltzmann transport (10 atoms, 2 bands, 654 irreducible k-points): 13 s on 4 vCPUs (AMD EPYC).", "Together these used 18 vCPU-minutes."]}}